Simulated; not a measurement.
{"formula": "La3BO3N2", "space_group": "Pnma", "property": "relaxed structure and formation energy", "method": {"name": "r²SCAN", "program": "dft", "known_error": "On oxides and halides in our tests, it missed measured formation enthalpies by 0.07 eV per atom and volumes by 1% on average. Its competing phases and elements may have used one too. Put on one zero, their energies agreed within 0.13 meV per atom in nine of ten, but about one magnetic run in fifty ended in another state."}, "notes": ["A learned potential took the relaxation's first steps, and DFT finished it. No distortion of lower symmetry was looked for, except any that an order of spins or orbitals brings, so the crystal may be unstable against one.", "The hull is built from a list of measured and predicted phases of these elements, in the same method. Most of those were relaxed by a learned potential and then loosely by DFT, which in a few left the potential's cell as it was.", "A label such as La1 counts that element's sites, in the structure's order.", "Our list of phases has no other structure of this formula, so none was compared.", "The gap in r²SCAN is typically 20 to 30% too narrow, by our tests."], "values": {"formation_energy_eV_per_atom": -2.734, "energy_above_hull_meV_per_atom": 7, "cohesive_energy_eV_per_atom": 6.74, "band_gap_eV": 1.5, "gap_is_direct": true, "least_direct_gap_eV": 1.5, "density_g_per_cm3": 6.43, "volume_Å3_per_atom": 14.44, "magnetic_order": "none", "dimensions_of_bonding": 3, "is_polar": false, "nearest_neighbours_Å": {"B–O": 1.44, "B–N": 1.45, "La–O": 2.29}, "neighbours": {"La1": "5 O (2 at 2.29, 1 at 2.71 and 2 at 2.80 Å, the nearest two 108° apart) and 3 N (1 at 2.62 and 2 at 2.82 Å) [1 more O at 3.61 Å]", "La2": "5 O (1 at 2.41, 2 at 2.55 and 2 at 2.87 Å) and 3 N (1 at 2.52 and 2 at 2.65 Å)", "La3": "4 O (1 at 2.37, 1 at 2.41 and 2 at 2.67 Å) and 4 N (2 at 2.69 and 2 at 2.75 Å)", "B": "1 O at 1.44 Å and 2 N at 1.45 and 1.46 Å", "O1": "1 B at 1.44 Å and 5 La (1 at 2.71, 2 at 2.80 and 2 at 2.87 Å)", "O2": "4 La (2 at 2.29 and 2 at 2.41 Å)", "O3": "5 La (1 at 2.37, 2 at 2.55 and 2 at 2.67 Å)", "N1 and N2": "1 B at 1.45 to 1.46 Å and 5 La at 2.52 to 2.82 Å"}, "shortest_distances_of_other_pairs_Å": {"La–B": 2.89, "La–La": 3.47}, "lowest_mixture_of_other_formulas": [{"formula": "La6BO6N3", "space_group": "Cmcm", "share_of_atoms": 0.889, "formation_energy_eV_per_atom": -2.911, "structure_is_from": "the Materials Project"}, {"formula": "BN", "space_group": "P6_3/mmc", "share_of_atoms": 0.111, "formation_energy_eV_per_atom": -1.379, "structure_is_from": "the Materials Project"}], "energy_above_that_mixture_meV_per_atom": 7}, "structure": {"cell": {"a": 12.721, "b": 3.706, "c": 11.029}, "sites": [["La", "4c", 0.1146, 0.25, 0.1101], ["La", "4c", 0.1275, 0.25, 0.7253], ["La", "4c", 0.3844, 0.25, 0.9172], ["B", "4c", 0.2902, 0.25, 0.4181], ["O", "4c", 0.4032, 0.25, 0.4211], ["O", "4c", 0.4464, 0.25, 0.7102], ["O", "4c", 0.4668, 0.25, 0.1102], ["N", "4c", 0.2329, 0.25, 0.5319], ["N", "4c", 0.2384, 0.25, 0.3002]], "relaxed_in": "r²SCAN", "before_relaxation": {"source": "a calculated one from the Materials Project", "space_group": "Pnma", "cell": {"a": 12.746, "b": 3.716, "c": 11.061}, "sites": [["La", "4c", 0.1146, 0.25, 0.1112], ["La", "4c", 0.1275, 0.25, 0.7247], ["La", "4c", 0.3839, 0.25, 0.9175], ["B", "4c", 0.2904, 0.25, 0.4184], ["O", "4c", 0.404, 0.25, 0.4214], ["O", "4c", 0.4461, 0.25, 0.7107], ["O", "4c", 0.4668, 0.25, 0.1097], ["N", "4c", 0.2329, 0.25, 0.5325], ["N", "4c", 0.2385, 0.25, 0.3004]]}}, "notes_on_the_results": {"notes": ["Through its 5 O and 3 N, La1 shares faces with 2 La, edges with 10 La and 2 B, and corners with 4 La and 2 B. Through its 5 O and 3 N, La2 shares faces with 3 La, edges with 8 La and 2 B, and corners with 6 La and 1 B. Through its 4 O and 4 N, La3 shares faces with 3 La, edges with 8 La and 2 B, and corners with 6 La. Through its 1 O and 2 N, B shares edges with 6 La, and corners with 3 La.", "The formation energy is relative to double hcp La, α-rhombohedral B, O₂ molecules and N₂ molecules.", "The relaxed crystal is itself among the listed phases, one from the Materials Project, and the Materials Project or the COD lists a sample in its space group.", "No moments survive from a start with parallel spins.", "The band gap is direct, at Γ."]}, "run_times": {"relaxation_and_ground_state": ["The learned potential PET-MAD, first guess at the structure, which DFT may not use (36 atoms): 13 s on 4 vCPUs (AMD EPYC).", "r²SCAN single point, 2 runs (36 atoms): 28 s (20 k-points, spin-polarised) and 48 s (84 k-points) on 4 vCPUs.", "r²SCAN relaxation (36 atoms, 20 k-points, 7 steps): 33 s on 4 vCPUs (Intel Xeon 6975P-C).", "r²SCAN single point with band energies, 2 runs (36 atoms, 20 k-points): 7 s (bands at 4 k-points) and 25 s (bands at 51 k-points) on 16 vCPUs (AMD EPYC).", "Together these used 17 vCPU-minutes."]}}